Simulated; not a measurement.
{"film": "amorphous In–Zn oxide (In:Zn = 1:3)", "atoms_in_a_cell": {"In": 18, "Zn": 54, "O": 81}, "method": "Plane-wave PAW calculations in our DFT code, on periodic amorphous cells of about 72 metal atoms, which a learned potential quenched and r²SCAN relaxed. The other methods are single points there, and the nuclei are at rest. DD-PBE0 has 1/ε∞ of exact exchange, and HISS is a double range-separated hybrid. DD-RSH-CAM has Thomas and Fermi's range here, counting the d shells, which isn't fitted to ε(q) as the published method's is. In the gaps that share is 0.252 and that range 1.29 Å⁻¹, while for ε∞ DD-PBE0's share is 1.11 over r²SCAN's ε∞ of the cell. The structures are from the one k-point (¼, ¼, ¼), and the levels and masses from a 2×2×2 mesh that includes Γ. Permittivities are by perturbation theory, with the field on a shifted 2×2×2 mesh. The middle of the smooth cutoff is at 540 eV, or 510 in the hybrids and 570 in TASK, and the ageing's trials were at 330.", "film's_making": "The film is modelled by 7 cubic, periodic and stoichiometric cells of 153 atoms, with no surface and no hydrogen of their own. A learned potential cooled each from a melt, at 30 K/ps from 1,900 to 700 K, at no pressure. Most compositions were cooled more slowly, but those like this one then tend to crystallise. 3 more of this film's cells were dropped for beginning to crystallise. r²SCAN relaxed the cells to zero pressure, though a cube keeps a shear stress of about 1 GPa, and aged them: it put a vacancy (neutral, and +2) or a proton at each O, or a hydride beside each metal atom, relaxed, undid that and relaxed again, and kept any form that was over 0.04 eV lower with no O–O or metal–metal bond. A wider search can still find lower ones. A sputtered or ALD film isn't made so, and its structure may differ.", "definitions": "The gap is from the highest filled level to the lowest empty one. The former is a localised tail state, so it isn't a Tauc gap. An edge's zero is the electrostatic potential within 0.5 Å of the O nuclei, less the free atom's, as a mean. It depends on the PAW datasets, so only changes between films in one method mean anything. Those aren't band offsets, since the zero moves with O's neighbours, as a core level does. The mass is the mean of three at the conduction band's minimum, with no carriers. The ions' part is harmonic and at fixed strain, and one soft mode can raise it greatly, so a film's is its cells' median. A metal atom is bonded to each O within 2.65 Å for In, 2.4 for Ga and 2.5 for Zn. The number of atoms that a state is spread over is the inverse of the sum of their shares' squares. Bragg strength is the mean of the three largest |⟨exp(ik·r)⟩|², and crystal-like atoms are counted by Steinhardt's q₆, each for the more ordered of the cations and the anions. A cell that passed 0.35 or 25% was dropped.", "known_errors": "In one cell of InGaZnO₄, Γ alone gave gaps within 0.05 eV (1.1%) of this mesh's in r²SCAN, TASK, HSE06, PBE0, DD-RSH-CAM and G₀W₀, and finer meshes raised r²SCAN's ε∞ by 0.4%. G₀W₀'s gap there, at Γ, was 21% wider from HSE06 than from r²SCAN. Before any ageing, eight cells of InGaZnO₄ that were three times as large had mean gaps at Γ 11 ± 4% narrower in r²SCAN and 7 ± 2% in HSE06 than eight of this size (with standard errors). So the gap isn't converged in size, probably since a larger cell holds a deeper tail state. In r²SCAN those cells were 1.3 ± 0.8% denser, and their mean bonds 0.1 to 0.2% longer. For ten cells drawn at random across the films, r²SCAN in VASP (at 600 eV, with its own PAW datasets) gave gaps at Γ 1.2 to 2.7% narrower than our DFT code's, and pressures of 0.8 to 1.1 GPa, which our DFT code's stiffnesses turn into 0.8 to 1.2% more volume. With harder datasets, at 750 eV and Γ alone, one of them had −0.6 GPa.", "lab_check": "Against measured films, r²SCAN's densities of InGaZnO₄, In₂O₃ and Ga₂O₃ were 2.3% off and the peaks of six bond lengths 0.9% (root mean squares), within our bars of 5 and 2%. Ten measured gaps, of eight compositions from In:Ga:Zn 1:0:1 to Ga₂O₃, were compared with the nearest of ours. On average HSE06's were 21% too narrow, which misses our bar of 15%, r²SCAN's 56%, TASK's 25% and those of G₀W₀ on r²SCAN 6%, while HISS's were 8% too wide, DD-PBE0's 9% and DD-RSH-CAM's 34%. A measured gap is an extrapolated onset, which leaves out the tail states that set these. HSE06's changes with composition were off by 18% of the measured changes (0.14 eV), within our bar of 50%. With no bar set, for InGaZnO₄ and Ga₂O₃ the root of DD-PBE0's ε∞ was 3 to 5% under the refractive index at 620 to 980 nm, and that ε∞ with the ions' part was 1 and 10% over the static permittivity. The masses and edges weren't checked.", "cell": 6, "structure_in_r²SCAN": {"cube's_side_Å": 12.4634, "positions_Å": ["In 8.216 10.602 6.655", "In 0.192 7.109 12.203", "In 5.155 8.620 11.557", "In 3.824 1.168 7.394", "In 4.316 10.987 1.378", "In 10.336 8.186 7.044", "In 5.721 7.635 2.800", "In 2.634 4.777 8.049", "In 12.212 7.750 3.428", "In 11.634 11.476 4.028", "In 9.341 6.276 2.983", "In 8.530 9.514 3.444", "In 8.847 0.759 4.085", "In 2.623 9.874 4.092", "In 10.564 9.104 0.972", "In 1.957 0.874 12.294", "In 5.744 3.548 8.112", "In 9.709 9.864 10.028", "Zn 8.609 5.436 8.346", "Zn 0.430 9.908 6.239", "Zn 0.337 1.254 8.957", "Zn 0.228 4.806 3.950", "Zn 3.838 3.222 10.628", "Zn 2.932 8.483 7.367", "Zn 5.442 8.816 5.345", "Zn 2.747 3.342 4.707", "Zn 1.574 3.900 1.281", "Zn 2.955 6.415 3.661", "Zn 6.710 0.901 1.964", "Zn 8.355 1.918 7.676", "Zn 5.161 5.320 5.437", "Zn 5.899 11.345 4.264", "Zn 3.064 0.530 3.584", "Zn 9.212 3.539 10.936", "Zn 11.787 2.083 12.180", "Zn 7.493 11.985 9.262", "Zn 7.536 10.914 12.430", "Zn 0.190 3.522 7.034", "Zn 6.865 2.222 10.827", "Zn 10.709 11.965 7.656", "Zn 8.031 3.921 5.509", "Zn 4.072 5.374 0.944", "Zn 0.901 4.056 10.678", "Zn 4.314 2.058 0.817", "Zn 6.002 5.755 10.769", "Zn 10.885 2.222 5.510", "Zn 5.494 4.019 3.070", "Zn 0.750 10.455 1.252", "Zn 9.028 2.769 1.225", "Zn 7.685 7.771 0.408", "Zn 11.923 11.524 11.193", "Zn 0.782 0.561 6.066", "Zn 9.776 0.640 10.444", "Zn 7.738 7.051 5.822", "Zn 0.841 8.058 9.056", "Zn 7.366 8.304 9.206", "Zn 5.433 6.945 7.930", "Zn 5.743 1.853 5.137", "Zn 5.359 10.442 7.805", "Zn 2.375 11.097 8.060", "Zn 2.842 8.178 1.225", "Zn 4.612 12.226 10.497", "Zn 7.230 4.802 0.809", "Zn 10.993 5.022 0.910", "Zn 11.420 5.588 9.132", "Zn 9.973 12.118 1.213", "Zn 2.884 6.483 11.023", "Zn 0.668 6.972 6.252", "Zn 0.337 1.707 3.008", "Zn 2.334 9.956 11.007", "Zn 10.550 5.517 5.775", "Zn 9.399 6.611 11.072", "O 2.396 10.057 6.269", "O 2.589 6.373 1.745", "O 11.043 1.127 3.864", "O 0.756 2.021 10.736", "O 8.663 11.473 10.815", "O 2.126 9.521 9.126", "O 4.156 10.543 11.517", "O 1.348 3.418 3.231", "O 5.764 5.598 1.920", "O 2.130 8.088 11.743", "O 11.338 7.256 5.348", "O 3.897 4.775 4.061", "O 7.708 3.164 12.229", "O 0.688 1.959 1.099", "O 0.139 8.454 1.377", "O 8.725 12.463 7.638", "O 6.734 0.601 3.995", "O 3.699 2.888 8.580", "O 11.178 9.745 11.504", "O 5.668 7.523 9.788", "O 2.695 4.847 10.181", "O 9.356 11.222 4.500", "O 10.320 6.149 7.591", "O 8.798 5.623 4.928", "O 3.771 1.359 11.375", "O 6.077 6.941 4.859", "O 9.195 7.939 9.687", "O 7.149 10.155 8.575", "O 7.393 6.825 7.720", "O 4.583 6.530 11.898", "O 9.688 5.062 9.944", "O 6.256 3.724 4.851", "O 7.594 6.146 11.849", "O 8.947 2.186 5.622", "O 8.848 4.590 1.920", "O 10.470 6.973 0.196", "O 0.366 4.301 8.784", "O 4.803 8.619 7.191", "O 8.913 10.395 1.379", "O 1.807 0.460 7.727", "O 4.086 11.314 3.619", "O 8.711 8.750 5.682", "O 12.357 6.925 10.178", "O 2.460 9.982 1.908", "O 4.817 8.788 1.207", "O 7.814 7.599 2.274", "O 12.384 8.530 7.422", "O 4.701 5.259 7.347", "O 8.762 2.059 9.705", "O 6.204 10.714 6.055", "O 11.617 4.014 5.403", "O 11.426 12.335 9.446", "O 8.751 1.030 1.976", "O 4.176 11.783 8.514", "O 7.179 9.144 11.691", "O 1.200 6.513 4.429", "O 11.878 11.537 6.144", "O 10.477 3.399 0.009", "O 6.244 0.633 10.107", "O 11.435 5.740 2.711", "O 5.761 2.547 1.898", "O 5.868 1.702 7.096", "O 11.928 1.692 7.119", "O 3.302 3.683 0.353", "O 10.216 8.334 2.956", "O 1.252 11.357 11.938", "O 3.859 8.180 4.045", "O 1.166 0.285 4.166", "O 5.764 3.905 10.202", "O 0.476 9.655 4.215", "O 9.971 10.067 7.926", "O 3.267 0.496 1.560", "O 7.778 3.840 7.540", "O 10.796 0.420 12.110", "O 2.009 6.819 7.678", "O 6.169 11.844 0.948", "O 0.454 4.969 12.425", "O 3.717 1.614 5.135", "O 1.927 3.892 6.338", "O 11.545 11.110 1.963", "O 6.466 9.541 3.647"], "greatest_shear_stress_from_being_held_cubic_GPa": 2.5}, "network_in_r²SCAN": {"percent_of_atoms_by_their_number_of_bonds": {"In": {"4": 6, "5": 50, "6": 44}, "Zn": {"3": 4, "4": 91, "5": 6}, "O": {"3": 12, "4": 88}}, "bonds'_quartiles_Å": {"In–O": [2.12, 2.165, 2.232], "Zn–O": [1.942, 1.972, 2.022]}, "percent_of_linked_polyhedra_that_share": {"a corner": 85, "an edge": 15, "a face": 0}, "radius_of_a_cell's_widest_void_to_the_nuclei_Å": 2.5, "Bragg_strength": 0.25, "percent_of_crystal-like_atoms": 11, "mean_Bader_charges_e": {"In": 1.91, "Zn": 1.28, "O": -1.28}}, "edge_states_in_HSE06": {"highest_filled": {"atoms_that_it_is_spread_over": 34, "percent_on": {"In": 1, "Zn": 20, "O": 79}}, "lowest_empty": {"atoms_that_it_is_spread_over": 140, "percent_on": {"In": 18, "Zn": 35, "O": 46}}}, "warnings_on_these_values": ["permittivities: soft_polar_mode"], "values": {"gap, in eV": {"r²SCAN": 0.94, "TASK": 1.83, "HSE06": 2.08, "HISS": 2.96, "DD-PBE0": 2.78, "DD-RSH-CAM": 3.65, "G₀W₀ on r²SCAN": 2.43}, "valence edge against a reference at the O atoms, in eV": {"r²SCAN": -10.05, "TASK": -10.55, "HSE06": -10.91, "HISS": -11.93, "DD-PBE0": -11.33, "DD-RSH-CAM": -12.25}, "conduction edge against a reference at the O atoms, in eV": {"r²SCAN": -9.1, "TASK": -8.72, "HSE06": -8.84, "HISS": -8.97, "DD-PBE0": -8.55, "DD-RSH-CAM": -8.61}, "electron's effective mass, in m₀": {"r²SCAN": 0.193, "TASK": 0.259, "HSE06": 0.238}, "optical permittivity ε∞": {"r²SCAN": 4.48, "DD-PBE0": 3.89}, "ions' part of the static permittivity": {"r²SCAN": 8.5}, "density, in g/cm³": {"r²SCAN": 5.91}, "mean In–O bond, in Å": {"r²SCAN": 2.182}, "mean Zn–O bond, in Å": {"r²SCAN": 1.988}, "mean number of bonds of In": {"r²SCAN": 5.39}, "mean number of bonds of Zn": {"r²SCAN": 4.02}, "mean number of bonds of O": {"r²SCAN": 3.88}}, "ageing_in_r²SCAN": {"trials": 1000, "of_which_lowered_the_cell": 23, "lower_forms_taken": 15, "each_cell's_fall_in_energy_eV": [2.88], "like_trials_afterwards_at_random_sites": 24, "falls_of_over_0.04_eV_in_those": []}, "note_on_the_runs": "A run of the ageing, or of its test, holds dozens to hundreds of relaxations, of which only the longest gives the steps and atoms below. A figure in a warning there is one run's.", "run_times": ["anneals by molecular dynamics, and relaxations with a learned potential, and not DFT, 3 runs (153 atoms): 149 to 1,010 s each on one shared H100.", "r²SCAN relaxation of the atoms and the volume, in our DFT code (153 atoms): 35 s on 16 vCPUs (AMD EPYC).", "r²SCAN relaxations that age the cell, in our DFT code, 3 runs (152 to 154 atoms): 554 to 1,212 s each on one H200.", "r²SCAN relaxation of the atoms and the volume, in our DFT code, 2 runs (153 atoms): 8 to 12 s each on one H200.", "permittivities by perturbation theory, in r²SCAN and then DD-PBE0, in our DFT code (153 atoms): 142 s on one H200.", "single points in r²SCAN, TASK, HSE06, HISS, DD-PBE0, DD-RSH-CAM, with the search for lower states, in our DFT code (153 atoms): 138 s on one H200.", "G₀W₀ on r²SCAN, in our DFT code (153 atoms): 34 s on one H200.", "effective masses by perturbation theory, in r²SCAN, TASK and HSE06, in our DFT code (153 atoms): 21 s on one H200.", "r²SCAN relaxations that test the cell's ageing, in our DFT code (152 atoms): 73 s on one H200."]}